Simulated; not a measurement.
{"formula": "Fe2NiGe2", "space_group": "Pmma", "property": "orbital make-up of the electronic states", "method": {"name": "r²SCAN, with Löwdin's projections of the states", "program": "our DFT code", "known_error": "In our tests on 61 crystals, our DFT code and VASP agreed within 0.05 eV on a centre and 1 point on a share nine times in ten, but another choice of orbitals often changes a share by 10 to 60% of itself, and typically moves a centre by 0.1 eV, or by 0.3 for an early metal's d and 0.7 for a metal's p."}, "notes": ["Our DFT code projects the states on free atoms' orbitals, made orthogonal by Löwdin's method, and our own script averages over energy, so counts and shares are approximate.", "A shell's centre is the mean energy of the middle 80% of its filled states, over all its element's atoms, and its marks are the means around their 10% and 90% points. Its count includes its share of the bonds, so a formally empty shell has one too.", "Energies are from the Fermi level, and states are counted down to −12 eV, or −17 for Ge 4s and Ge 4p. A shell may have gaps between its marks, so its centre is a mean and needn't be a level. Weight in a distant band can pull a mark far out, and the centre too.", "Densities of states are of both spins, and are converged to about 5%, except beside narrow peaks and in dips. Those at the Fermi level are averaged over about 0.1 eV, so beside a steep edge they take in its tail.", "The rest of the states lies in shells that aren't named, such as most elements' outer s, or in no orbital, as between the atoms. Most metals' empty p shells aren't projected on, so their neighbours' counts and shares take in part of that weight.", "The remaining notes are on the crystal's structure and ground state.", "r²SCAN puts the magnetic metals Cr, Fe and Co too low in energy beside many of their compounds, so one that has been made can seem unstable, most of all where that element is among its competing phases.", "r²SCAN can give a metal moments that are too large, or that the real one lacks, and can choose the wrong order."], "values": {"filled_shells": {"Fe 3d": {"electrons_per_atom": 6.8, "centre_eV": -2.87, "lower_mark_eV": -5.1, "upper_mark_eV": -0.9}, "Ni 3d": {"electrons_per_atom": 8.9, "centre_eV": -1.81, "lower_mark_eV": -3.5, "upper_mark_eV": -0.7}, "Ge 4s": {"electrons_per_atom": 1.5, "centre_eV": -9.47, "lower_mark_eV": -11.4, "upper_mark_eV": -4.7}, "Ge 4p": {"electrons_per_atom": 3.0, "centre_eV": -4.07, "lower_mark_eV": -7.3, "upper_mark_eV": -1.3}}, "states_at_the_fermi_level_per_eV_per_atom": 0.69, "mean_states_per_eV_per_atom_in_ranges_from_the_fermi_level": {"−1.5 to 0 eV": 0.98, "−0.3 to 0 eV": 0.65, "0 to 0.3 eV": 0.52, "0 to 1.5 eV": 0.69}, "shares_at_the_fermi_level_percent": {"Fe 3d": 54, "Ni 3d": 23, "Ge 4p": 16, "Ge 4s": 2, "the rest": 5}, "states_at_the_fermi_level_per_eV_per_atom_of_its_element": {"Fe 3d": 0.93, "Ni 3d": 0.8, "Ge 4s": 0.04, "Ge 4p": 0.27}}, "structure": {"cell": {"a": 4.951, "b": 3.947, "c": 6.74}, "sites": [["Fe", "2a", 0, 0, 0], ["Fe", "2e", 0.25, 0, 0.3239], ["Ni", "2d", 0, 0.5, 0.5], ["Ge", "2e", 0.25, 0, 0.6773], ["Ge", "2f", 0.25, 0.5, 0.1296]], "relaxed_in": "r²SCAN", "starting_structure": "a calculated one from the Open Quantum Materials Database"}, "ground_state": {"method": "r²SCAN", "program": "our DFT code", "energy_above_hull_meV_per_atom": 110, "magnetic_order": "antiferromagnetic"}, "notes_on_the_results": {"notes": ["Within 1.5 eV of the Fermi level the density of states, per eV and atom and averaged over about 0.1 eV, is highest (1.77) at the lower end of that range. Within 1.5 eV of the Fermi level it is lowest (0.49) at −0.40 eV."]}, "run_times": {"this_property": ["Our DFT code, r²SCAN single point with density of states (20 atoms, 210 k-points, 1,170-point k-mesh for the density of states, spin-polarised): 87 s on 16 vCPUs (AMD EPYC)."]}}